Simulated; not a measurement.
{"formula": "Y2AgGa3", "space_group": "Fmmm", "property": "optical response and colour of a metal", "method": {"name": "r²SCAN", "program": "dft", "known_error": "In our tests on 21 metals, its reflectance near 633 nm missed the measured one by 4 percentage points in the median, but by 19 to 28 in copper, TiN and AuAl₂, and in an earlier test by 38 in VN."}, "notes": ["The spectrum is that of independent particles, without local fields or spin–orbit coupling. The free electrons' damping isn't calculated, but taken as 0.1 eV. The transitions between bands are smeared by 0.1 eV, and their lifetimes, which would smooth peaks and dips, are left out.", "A reflectance is a flat surface's at normal incidence, and the colour is that of its mirror reflection in daylight. They and ε are means over polarisations. The film is free-standing and has that mean ε, and the sunlight is AM1.5G. The sphere is far smaller than the wavelength, and a value for a range is a mean over photon energy.", "The lowest plasmon is taken as the first energy at which ε₁ rises through zero with an ε₂ under 2, or under 5 if that zero is sharp. The strongest peak of energy loss can lie far higher. Over 8 eV ε₁ often grazes zero, so the plasmon can be many eV wide, and another zero could have counted. Its energy hasn't been tested against measurement."], "structure": {"cell": {"a": 7.438, "b": 8.808, "c": 15.277}, "sites": [["Y", "8f", 0.25, 0.25, 0.25], ["Y", "8g", 0.2448, 0, 0], ["Ag", "8i", 0, 0, 0.1678], ["Ga", "8i", 0, 0, 0.3362], ["Ga", "16m", 0, 0.2459, 0.4176]], "relaxed_in": "r²SCAN", "starting_structure": "a calculated one from the Alexandria database"}, "values": {"unscreened_plasma_energy_of_free_electrons_eV": 3.86, "least_unscreened_plasma_energy_over_polarisations_eV": 3.63, "polarisation_of_plasmon_and_onset": "along a", "lowest_plasmon_eV": 13.58, "interband_onset_eV": null, "reflectance_percent": {"450 nm": 46, "550 nm": 43, "633 nm": 52, "650 nm": 54}, "permittivity_at_633_nm": {"ε1": -2.7, "ε2": 14}, "interband_ε2": {"0.5 eV": 58, "0.75 eV": 22, "1 eV": 21, "1.25 eV": 18, "1.5 eV": 20, "2 eV": 13, "3 eV": 12, "5 eV": 9.3}, "plasmonic_quality_−ε1/ε2_at_633_nm": 0.19, "colour_CIELAB": {"L*": 73, "a*": 5, "b*": 0, "C*": 5}, "sunlight_absorbed_by_an_opaque_piece_percent": 45, "daylight_through_a_10_nm_film_percent": 33, "width_of_hyperbolic_range_eV": 0.0, "absorption_of_a_small_sphere_in_water_um2_per_um3": {"400 to 700 nm": 18, "700 to 1350 nm": 6.4}, "mean_interband_ε2_from_800_to_2500_nm": 24}, "ground_state": {"method": "r²SCAN", "program": "dft", "energy_above_hull_meV_per_atom": 18, "magnetic_order": "none"}, "notes_on_the_results": {"notes": ["The free electrons' plasma energy is 3.86 eV (4.2 along a, 3.7 along b and 3.6 along c). The plasmon is given for light polarised along a, where the crystal conducts best. That polarisation's ε₁ first rises through zero at 2.04 eV, but with an ε₂ of 12 that is too damped to count as a plasmon. The lowest zero that is sharp, or has little loss, is the plasmon at 13.58 eV.", "For light polarised along a, the ε₂ of the transitions between bands is already over 1 at 0.3 eV, the lowest energy that is looked at, so no onset is given. A clear window, in which it stays under 1 just above the plasmon, is looked for only where the plasmon lies under 5 eV.", "At 633 nm, depending on the polarisation, it reflects 46% along a, 55% along b and 54% along c, a contrast of 9 points.", "The absorption of a small sphere of it in water has no strong, clear peak between 0.5 and 5 eV, but rises to 58 μm² per μm³ by 5 eV. The sphere's plasmon needs ε₁ near −3.5 and a small ε₂.", "From 2.49 eV to 4.22 eV, ε₁ is negative for one polarisation and positive for another, and that is the widest of several such stretches. But to count as hyperbolic it has to be larger in size than ε₂ in both, and no such range is 0.05 eV wide. Within that stretch it comes nearest at 3.64 eV, where ε is −2.9 + 9.4i along a, 4.2 + 13i along b and 3.0 + 14i along c."]}, "run_times": {"this_property": ["r²SCAN single point with independent-particle optics (12 atoms, 256 k-points, 174 bands, k·p interpolation between the k-points): 2.8 min on 4 vCPUs (AMD EPYC)."]}}